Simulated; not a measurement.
{"formula": "GaAlO3", "space_group": "R32", "property": "thermal expansion", "method": {"name": "the quasi-harmonic approximation to first order (Grüneisen's relation), by finite displacements in r²SCAN", "program": "The DFT code for the forces and stresses, with our own scripts for the phonons and their sums", "known_error": "In our test of r²SCAN on 31 insulators without moments, mostly simple and all bonded in three dimensions, the mean coefficient near 300 K was typically 9% from the measured one, and nine in ten were within 20%, while the seven whose axes were compared, all uniaxial, were typically 1 × 10⁻⁶/K off along an axis and 4 at worst, which a crystal that expands more may exceed."}, "notes": ["The phonons are frozen waves at 2 special wavevectors, in supercells of up to 40 atoms, with the crystal pulled and pushed by up to 0.8%.", "The modes and the stiffness are kept as at 0 K, so above 300 K a real crystal's coefficient usually rises further than these do.", "The full quasi-harmonic approximation, which lets the crystal soften as it swells and here, as a simplification, takes each frequency as a straight line in the strain, tends to overshoot in insulators.", "The listed modes are at the volume of 0 K, and their Grüneisen parameters are for pressure from all sides. A single mode's is less sure than a group's, above all at a low frequency.", "Left out are defects, melting and other changes of phase, and any anharmonicity beyond the modes' shift with strain.", "A mean coefficient is over the directions, and at one temperature unless a range is named. The bulk moduli are Reuss's bound. Those at 0 and 300 K are the static lattice's at those temperatures' volumes, so they have only the softening that comes from swelling. The modes are grouped by frequency, and their Grüneisen parameters are weighted by heat capacity. Those, the thermal pressures and any compliances are at the volume of 0 K with zero-point motion, and the mean coefficient is the thermal pressure over three times the modulus there.", "Wavevectors q are in the reciprocal axes of the conventional cell.", "The remaining notes are on the crystal's structure and ground state.", "The gap in r²SCAN is typically 20 to 30% too narrow, by our tests."], "values": {"mean_linear_expansion_at_300_K_1e-6_per_K": 6.3, "expansion_by_axis_at_300_K_1e-6_per_K": {"a": 5.9, "b": 5.9, "c": 7.3}, "thermal_pressure_by_axis_at_300_K_MPa_per_K": {"a": 4.5, "b": 4.5, "c": 4.5}, "compliances_at_0_K_per_TPa": {"S11 + S12": 1.85, "S13": -0.55, "S33": 2.68}, "mean_linear_expansion_by_temperature_1e-6_per_K": {"100 K": 1.6, "200 K": 4.5, "300 K": 6.3, "400 K": 7.3, "500 K": 7.9, "700 K": 8.5, "1000 K": 8.8, "1300 K": 9.0}, "mean_linear_expansion_from_300_to_1000_K_1e-6_per_K": 8.2, "fully_quasi_harmonic_expansion_at_300_K_1e-6_per_K": 6.5, "mean_gruneisen_parameter_at_300_K": 1.44, "mean_frequency_by_third_of_the_modes_cm-1": {"lowest": 236, "middle": 434, "highest": 640}, "gruneisen_parameter_by_third_of_the_modes": {"lowest": 1.4, "middle": 1.5, "highest": 1.5}, "part_of_mean_expansion_by_third_of_the_modes_1e-6_per_K": {"lowest": 2.6, "middle": 2.2, "highest": 1.5}, "thermal_pressure_at_300_K_MPa_per_K": 4.5, "zero_point_swelling_percent_of_volume": 0.86, "volume_at_300_K_Å3_per_atom": 9.17, "density_at_300_K_g_per_cm3": 5.24, "static_bulk_modulus_GPa": 246, "bulk_modulus_at_0_K_GPa": 238, "bulk_modulus_at_300_K_GPa": 236, "heat_capacity_at_constant_pressure_at_300_K_J_per_K_mol_atoms": 17.5, "specific_heat_at_300_K_J_per_g_K": 0.603, "calculated_wavevectors": [{"at": "q = (0, 0, 3/4)", "percent_of_zone": 25.0, "modes_as_cm-1_and_gruneisen_parameter": [[83, 2.1], [85, 2.0], [150, 1.2], [209, 1.75], [236, 1.75], [238, 1.57], [248, 1.36], [303, 1.5], [336, 1.45], [344, 1.47], [356, 1.08], [396, 0.87], [396, 1.38], [436, 1.69], [445, 1.21], [447, 1.96], [466, 1.57], [484, 1.11], [484, 1.48], [512, 1.81], [517, 1.8], [522, 0.98], [586, 1.31], [601, 1.67], [618, 1.49], [661, 1.37], [693, 1.61], [695, 1.56], [729, 1.37], [772, 1.26]]}, {"at": "q = (0, 1/2, 1/4)", "percent_of_zone": 75.0, "modes_as_cm-1_and_gruneisen_parameter": [[139, 1.6], [165, 1.8], [185, 0.96], [196, 1.25], [228, 1.01], [248, 1.59], [256, 1.21], [320, 1.22], [334, 1.14], [336, 1.07], [352, 1.31], [371, 1.16], [380, 1.47], [404, 1.85], [435, 1.5], [439, 1.14], [456, 1.59], [471, 1.79], [499, 1.49], [503, 1.71], [537, 1.75], [546, 1.92], [569, 1.49], [585, 1.73], [614, 1.3], [650, 1.49], [697, 1.43], [709, 1.4], [733, 1.31], [758, 1.22]]}]}, "structure": {"cell": {"a": 4.876, "c": 13.212}, "sites": [["Ga", "6c", 0, 0, 0.1043], ["Al", "6c", 0, 0, 0.3971], ["O", "9d", 0.3165, 0, 0], ["O", "9e", 0.7055, 0, 0.5]], "relaxed_in": "r²SCAN", "starting_structure": "an ordered model of a disordered alloy, made by putting other elements into a structure from the Materials Project or the Crystallography Open Database and relaxing it with the learned potential PET-OMat"}, "ground_state": {"method": "r²SCAN", "program": "dft", "energy_above_hull_meV_per_atom": 20, "magnetic_order": "none"}, "notes_on_the_results": {"notes": ["As a check, a set that samples the zone more coarsely (one special wavevector, in a supercell of 20 atoms) gives a mean coefficient of 6.3 × 10⁻⁶/K and a mean Grüneisen parameter of 1.43. Along an axis the two sets' coefficients differ by up to 0.0 × 10⁻⁶/K. Both sets were chosen by the learned potentials PET-OMAD and PET-MAD, which give 7.6 and 6.8 × 10⁻⁶/K for the mean coefficient, on structures that the potentials relaxed and DFT didn't.", "In the coarser set of wavevectors, the Grüneisen parameters of the groups of modes differ by up to 0.02, and their mean frequencies by up to 1%.", "No mode at these wavevectors has a negative Grüneisen parameter.", "In DFT the crystal has no imaginary mode at the wavevectors that were calculated for these numbers, near the volume that zero-point motion gives it. It is stable throughout the zone in the learned potentials PET-OMAD, PET-MAD and PET-OMat, on structures that the potentials relaxed and DFT didn't.", "A separate calculation of its harmonic spectrum, by frozen waves, found no imaginary mode at its own wavevectors."]}, "run_times": {"this_property": ["The learned potential PET-OMAD, relaxation, and quasi-harmonic phonons in supercells (10-atom unit cell): 74 s on 4 vCPUs (AMD EPYC).", "The learned potential PET-MAD, relaxation, and quasi-harmonic phonons in supercells (10-atom unit cell): 96 s on 4 vCPUs (AMD EPYC).", "The learned potential PET-OMat, relaxation, and quasi-harmonic phonons in supercells (10-atom unit cell): 54 s on 4 vCPUs (AMD EPYC).", "r²SCAN single point, 78 runs: from 9 s (10 atoms, 320 k-points) to 36 s (20 atoms, 60 k-points) on 4 vCPUs (AMD EPYC), summing to 26 min.", "r²SCAN single point, 80 runs (40 atoms): from 9 s to 25 s (both of those: 24 k-points) on 16 vCPUs (AMD EPYC), summing to 21 min.", "Together these used 7.5 vCPU-hours."]}}